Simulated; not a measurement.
{"formula": "Pt8Zn2As", "space_group": "P4/mmm", "property": "orbital make-up of the electronic states", "method": {"name": "r²SCAN, with Löwdin's projections of the states", "program": "our DFT code", "known_error": "In our tests on 61 crystals, our DFT code and VASP agreed within 0.05 eV on a centre and 1 point on a share nine times in ten, but another choice of orbitals often changes a share by 10 to 60% of itself, and typically moves a centre by 0.1 eV, or by 0.3 for an early metal's d and 0.7 for a metal's p."}, "notes": ["Our DFT code projects the states on free atoms' orbitals, made orthogonal by Löwdin's method, and our own script averages over energy, so counts and shares are approximate.", "A shell's centre is the mean energy of the middle 80% of its filled states, over all its element's atoms, and its marks are the means around their 10% and 90% points. Its count includes its share of the bonds, so a formally empty shell has one too.", "In our tests against measurement (in arXiv:1505.05245 and arXiv:2007.11150), r²SCAN put the d states of Zn and Cd 1.6 to 3.2 eV too high.", "Energies are from the Fermi level, and states are counted down to −12 eV, or −17 for Zn 3d, As 4s and As 4p. A shell may have gaps between its marks, so its centre is a mean and needn't be a level. Weight in a distant band can pull a mark far out, and the centre too.", "Densities of states are of both spins, and are converged to about 5%, except beside narrow peaks and in dips. Those at the Fermi level are averaged over about 0.1 eV, so beside a steep edge they take in its tail.", "The rest of the states lies in shells that aren't named, such as most elements' outer s, or in no orbital, as between the atoms. Most metals' empty p shells aren't projected on, so their neighbours' counts and shares take in part of that weight.", "These states are calculated without spin–orbit coupling, which would split Pt 5d."], "values": {"filled_shells": {"Pt 5d": {"electrons_per_atom": 9.0, "centre_eV": -3.28, "lower_mark_eV": -6.0, "upper_mark_eV": -1.0}, "Zn 3d": {"electrons_per_atom": 10.0, "centre_eV": -7.04, "lower_mark_eV": -7.4, "upper_mark_eV": -5.8}, "As 4s": {"electrons_per_atom": 1.6, "centre_eV": -12.49, "lower_mark_eV": -13.6, "upper_mark_eV": -4.1}, "As 4p": {"electrons_per_atom": 3.5, "centre_eV": -5.39, "lower_mark_eV": -7.8, "upper_mark_eV": -1.1}}, "states_at_the_fermi_level_per_eV_per_atom": 0.76, "mean_states_per_eV_per_atom_in_ranges_from_the_fermi_level": {"−1.5 to 0 eV": 0.92, "−0.3 to 0 eV": 0.68, "0 to 0.3 eV": 0.61, "0 to 1.5 eV": 0.3}, "shares_at_the_fermi_level_percent": {"Pt 5d": 82, "As 4p": 3, "the rest": 14}, "states_at_the_fermi_level_per_eV_per_atom_of_its_element": {"Pt 5d": 0.85, "Zn 3d": 0.014, "As 4s": 0.028, "As 4p": 0.27}}, "structure": {"cell": {"a": 3.907, "c": 11.069}, "sites": [["Pt", "2e", 0, 0.5, 0.5], ["Pt", "2g", 0, 0, 0.3254], ["Pt", "4i", 0, 0.5, 0.1465], ["Zn", "2h", 0.5, 0.5, 0.3229], ["As", "1a", 0, 0, 0]], "relaxed_in": "r²SCAN", "starting_structure": "a guess, made by putting other elements into another crystal's structure, and relaxing or resizing it with learned potentials"}, "ground_state": {"method": "r²SCAN", "program": "our DFT code", "energy_above_hull_meV_per_atom": 7, "magnetic_order": "none"}, "notes_on_the_results": {"notes": ["Within 1.5 eV of the Fermi level the density of states, per eV and atom and averaged over about 0.1 eV, is highest (1.57) at the lower end of that range. Within 1.5 eV of the Fermi level it is lowest (0.12) at +0.80 eV."]}, "run_times": {"this_property": ["Our DFT code, r²SCAN single point with density of states (11 atoms, 324 k-points, 1,734-point k-mesh for the density of states): 23 s on 16 vCPUs (AMD EPYC)."]}}